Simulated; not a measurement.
{"formula": "LiSrAmTeO6", "space_group": "Pc", "property": "Bader charges", "method": {"name": "r²SCAN, with Bader's analysis of the density", "program": "our DFT code", "known_error": "In our tests on over 100 crystals, our DFT code's and VASP's mean charges of an element differed by 0.01 e in the median, and by about 0.3 e at most, in perchlorates, where our DFT code's match a calculation with all the electrons."}, "notes": ["A Bader charge is not an oxidation state: in a salt it's usually smaller, and in an alloy it also counts how the atoms share the space.", "Our own script averages the atoms' charges, and gives any maximum of the density on a bond between two like atoms of a non-metal or metalloid to those atoms.", "The values leave out spin–orbit coupling.", "The remaining notes are on the crystal's structure and ground state.", "Nearly all the compounds of Am from which the hull is built are copies of like elements' compounds, so a missing competing phase is likelier than usual.", "A partly filled 5f shell has several states in r²SCAN, and a calculation can end in one that is up to 0.1 eV per atom above the lowest, with another gap and another ranking of the magnetic orders. In our tests against measurement, r²SCAN bound trivalent americium too weakly, by about 0.8 eV for each Am atom, and tetravalent by 0.4. So it can make americium divalent where it really isn't.", "The ground state's moments on americium are the spins alone, without the orbital moments that spin–orbit coupling brings. In trivalent americium, the usual kind, the orbital moment cancels the spin, so americium may really have no moment.", "r²SCAN puts the filled 5f levels of americium too high and the empty ones too low, so the real gap may be much wider than r²SCAN's, as it was by 1.5 to 2 eV in our tests of three dioxides.", "The ground state's two gaps alone don't show whether spin–orbit coupling has inverted the bands.", "With spin–orbit coupling a gap in r²SCAN is usually too narrow, unless the bands are inverted, so it needn't be nearer the real one than the gap without.", "r²SCAN can choose the wrong magnetic order, or give one to a crystal that really has none."], "structure": {"cell": {"a": 5.57, "b": 5.661, "c": 9.633, "beta": 125.04}, "sites": [["Li", "2a", 0, 0.2424, 0], ["Sr", "2a", 0.2446, 0.2176, 0.7507], ["Am", "2a", 0.7561, 0.2983, 0.2538], ["Te", "2a", 0.4996, 0.2455, 0.5], ["O", "2a", 0.1714, 0.0642, 0.4582], ["O", "2a", 0.2713, 0.4777, 0.9677], ["O", "2a", 0.3455, 0.23, 0.2619], ["O", "2a", 0.6827, 0.2737, 0.7394], ["O", "2a", 0.7196, 0.0413, 0.0424], ["O", "2a", 0.8047, 0.4422, 0.5251]], "relaxed_in": "r²SCAN", "starting_structure": "a guess, made by putting other elements into another crystal's structure, with its cell estimated from like compounds, by learned potentials and a fit to DFT's volumes"}, "values": {"mean_charges_e": {"Li": 0.91, "Sr": 1.63, "Am": 2.13, "Te": 3.38, "O": -1.34}, "mean_basin_volumes_Å3": {"Li": 3.1, "Sr": 15.6, "Am": 17.6, "Te": 8.2, "O": 13.3}}, "ground_state": {"method": "r²SCAN", "program": "our DFT code", "energy_above_hull_meV_per_atom": 19, "magnetic_order": "ferromagnetic"}, "run_times": {"this_property": ["Our DFT code, r²SCAN single point with Bader charges (20 atoms, 192 k-points, spin-polarised): 97 s on 16 vCPUs (Intel Xeon)."]}}